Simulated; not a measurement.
{"material": "amorphous Sb₃₃Te₃₅Se₃₂", "family": "infrared chalcogenide glasses", "design": {"base": "Se", "second": "Te", "second_percent": 35, "third": "Sb", "third_percent": 33, "fourth": null, "fourth_percent": 0}, "nominal_atomic_percent": {"Sb": 33.0, "Se": 32.0, "Te": 35.0}, "method": "One cell of this glass, which learned potentials quenched from the melt and DFT then relaxed. One cell's values scatter about the glass's. The melts were cooled under a load, which was chosen to bring six trial glasses near their measured densities. So fast a quench leaves more disorder than a real glass has, and the composition may really crystallise or unmix. The cells were relaxed in r²SCAN+rVV10 at one k-point, without spin, first by VASP and then more tightly by our DFT code, which moved this cell's atoms by up to 0.22 Å. The density, the neighbours, the spectrum and HSE06's levels are our DFT code's, of the cells as it left them. The moduli, the formation energy and any dielectric constant are VASP's, of the cells as VASP had left them. A cell counts as relaxed if no force is over 0.15 eV/Å. A learned potential proposes how the ions follow a strain or a field, and directions in which it slides are pinned. That can leave one cell's modulus a fifth too high. The moduli are Voigt's averages, an upper bound. Neighbours are counted within 0.4 Å of the sum of their covalent radii but not across four-membered rings, and their means are over the atoms. The mean bond length averages each kind of bond's median. The formation energy is from the elements' crystals and molecules, whose runs had their own cutoff and k-meshes, with no correction. The electrons' responses are plain r²SCAN's. The spectrum is our DFT code's, of independent electrons on a 2×2×2 mesh, with the empty bands raised by HSE06's shift. Tauc's line is fitted where α is 100,000 to 400,000 per cm. The index is at 1550 nm, from that spectrum alone. The index leaves out the defects' absorption, below the Tauc gap or under 0.25 eV in r²SCAN. From that cut up to the foot of the range of Tauc's fit, or to 0.2 eV above the cut if that is higher, ε₂ is capped by a curve of Tauc's form, (1 − cut/E)², which is scaled to meet the spectrum there, so that ε₂ falls to zero with no step. That shape is a choice. The cut, and the share of ε₂ that the cap keeps, are the whole glass's. A nearly gapless cell's index can be a fifth from the others'. The gap between a cell's HSE06 levels is left out where its gap at Γ in r²SCAN+rVV10 is under 0.25 eV, as such a cell may have a lower state with spin.", "check_against_measurements": {"summary": "Against measurements on chalcogenide films and glasses, this method's mean error, and its root-mean-square error in a change, were: density 3% low and 4% (32 cases, and 1 with no value); Young's modulus 14% low and 20% (32 cases); index 7% high and 11% (18 cases); dielectric constant κ 4% high and 24% (8 cases, and 2 with no value); Tauc gap 22% low and 29% (27 cases). Over amorphous materials of all sorts, they were 1% high and 2% for 50 bond lengths, and 1% high and 13% for 53 coordination numbers. Between like materials the Tauc gap did no better than predicting no change. There were too few cases to judge dielectric constant κ. No formation energy or thermal conductivity was compared. The check didn't have the cap on the spectrum, or our DFT code's relaxation, spectra and levels, so the errors with those are untested.", "properties": {"density": {"bar": "met", "least_change_taken_as_resolved": "10%"}, "Young's modulus": {"bar": "missed, with an error in a change of 20%, against a bar of 13% and 44% for predicting no change", "least_change_taken_as_resolved": "22%"}, "refractive index": {"bar": "missed, with an error in a change of 11%, against a bar of 3.5% and 22% for predicting no change", "least_change_taken_as_resolved": "13%"}, "mean bond length": {"bar": "missed, with an error in a change of 2.7% among films, against a bar of 2% and 22% for predicting no change", "least_change_taken_as_resolved": "4%"}, "mean coordination number": {"bar": "missed, with an error in a change of 13% (15% among films), against a bar of 10% and 69% for predicting no change", "least_change_taken_as_resolved": "17%"}}, "failed": {"Tauc gap, between like materials": "an error in a change of 29%, against a bar of 9% and 24% for predicting no change"}}, "atoms_in_the_cell": {"Sb": 32, "Se": 31, "Te": 34}, "density_g_per_cm3": 5.644, "youngs_modulus_gpa": null, "mean_coordination": 2.639, "mean_bond_length_angstrom": 2.787, "formation_energy_ev_per_atom": -0.081, "refractive_index": 4.085, "bulk_modulus_gpa": null, "shear_modulus_gpa": null, "hse06_gap_between_levels_at_gamma_ev": null, "failures": ["It gave no response to a field. As VASP had left it, its gap in r²SCAN is under 0.25 eV, which is too narrow for a finite field."], "structure_from_the_learned_potential": {"cubic_cell_side_angstrom": 14.524, "positions_angstrom": {"Sb": [[13.771, 4.757, 5.767], [3.941, 5.792, 6.281], [10.261, 5.575, 5.383], [3.809, 6.634, 2.776], [9.601, 6.533, 13.126], [9.752, 11.154, 2.618], [7.062, 8.485, 6.075], [2.585, 9.943, 14.51], [4.209, 13.723, 8.052], [13.536, 8.345, 7.136], [11.459, 12.167, 9.537], [7.238, 3.404, 12.657], [8.217, 14.384, 0.649], [13.642, 2.394, 10.596], [7.924, 7.439, 2.312], [11.353, 0.486, 2.983], [9.807, 0.509, 11.359], [11.495, 9.977, 12.4], [0.383, 2.007, 2.94], [5.922, 14.269, 11.78], [2.99, 9.548, 7.725], [5.282, 7.126, 13.55], [10.998, 0.779, 7.388], [13.385, 6.564, 13.112], [6.87, 10.682, 14.43], [2.216, 4.258, 9.202], [12.73, 11.955, 5.533], [5.628, 1.913, 5.194], [0.999, 9.402, 4.127], [4.532, 10.322, 11.058], [14.441, 12.31, 1.826], [12.21, 5.621, 1.917]], "Se": [[2.757, 8.54, 12.302], [5.027, 5.027, 11.534], [2.159, 11.39, 2.895], [7.163, 1.766, 10.528], [13.623, 0.056, 4.205], [4.96, 8.528, 9.025], [8.216, 12.999, 12.922], [11.6, 7.581, 11.338], [3.58, 8.508, 4.713], [9.089, 8.719, 4.438], [11.594, 4.724, 13.6], [2.67, 4.744, 4.244], [4.281, 3.526, 7.608], [6.446, 0.339, 7.045], [9.319, 9.484, 0.544], [9.399, 13.686, 8.688], [9.635, 10.581, 10.746], [12.906, 6.812, 4.26], [13.01, 2.285, 1.234], [12.059, 13.623, 11.71], [11.675, 3.355, 4.984], [14.264, 4.861, 10.824], [0.636, 10.871, 6.315], [7.353, 5.719, 0.087], [5.392, 8.863, 1.257], [1.639, 6.264, 7.617], [8.661, 5.087, 11.204], [9.601, 5.287, 2.646], [12.936, 10.484, 3.153], [12.309, 7.915, 0.728], [0.207, 11.049, 14.082]], "Te": [[4.284, 12.162, 13.658], [1.651, 14.059, 11.743], [2.36, 11.693, 9.488], [13.374, 13.863, 7.929], [8.664, 7.609, 8.236], [10.969, 2.729, 9.688], [11.149, 13.091, 0.873], [8.006, 1.474, 3.663], [13.853, 10.764, 10.843], [6.461, 3.093, 1.907], [2.214, 0.358, 5.937], [4.428, 11.532, 6.028], [3.961, 14.523, 3.832], [7.024, 8.745, 12.017], [6.946, 5.42, 8.21], [1.292, 7.484, 1.458], [12.173, 5.821, 7.86], [7.119, 11.297, 6.448], [1.998, 0.432, 1.184], [0.456, 2.335, 8.068], [8.383, 3.636, 6.67], [5.554, 0.951, 0.281], [9.709, 2.112, 13.845], [6.375, 12.393, 9.696], [0.503, 4.845, 0.969], [3.53, 1.154, 10.538], [7.06, 12.175, 2.451], [6.453, 5.609, 4.068], [3.669, 4.049, 0.953], [0.274, 8.433, 9.708], [11.269, 9.995, 7.1], [0.202, 1.034, 13.604], [2.963, 4.252, 12.794], [10.037, 13.355, 5.003]]}}, "structure_relaxed_by_dft": {"cubic_cell_side_angstrom": 14.648, "positions_angstrom": {"Sb": [[13.815, 4.744, 5.798], [3.826, 5.748, 6.416], [10.413, 5.71, 5.282], [3.766, 6.698, 2.885], [9.586, 6.598, 13.173], [9.772, 11.271, 2.574], [7.203, 8.495, 6.115], [2.596, 10.028, 14.572], [4.315, 13.81, 8.149], [13.653, 8.364, 7.198], [11.593, 12.378, 9.657], [7.285, 3.42, 12.654], [8.211, 14.477, 0.661], [13.808, 2.05, 10.57], [8.048, 7.331, 2.347], [11.36, 0.589, 3.039], [9.931, 0.534, 11.445], [11.53, 10.045, 12.418], [0.219, 2.183, 3.029], [6.053, 14.431, 11.841], [3.106, 9.737, 7.725], [5.409, 7.081, 13.739], [11.196, 0.691, 7.303], [13.331, 6.772, 13.272], [6.848, 10.738, 14.561], [1.946, 4.152, 9.369], [12.897, 11.988, 5.506], [6.081, 2.428, 5.795], [1.057, 9.501, 4.154], [4.598, 10.316, 11.093], [14.613, 12.418, 1.861], [12.236, 5.452, 1.761]], "Se": [[2.875, 8.57, 12.426], [4.922, 5.051, 11.597], [2.191, 11.506, 2.912], [7.333, 1.773, 10.532], [13.656, 0.176, 4.245], [5.069, 8.677, 9.014], [8.145, 13.05, 13.076], [11.584, 7.701, 11.324], [3.519, 8.572, 4.81], [9.196, 8.674, 4.435], [11.643, 4.8, 13.609], [2.601, 4.805, 4.328], [4.319, 3.438, 7.634], [6.562, 0.35, 7.189], [9.268, 9.796, 0.376], [9.582, 13.838, 8.698], [9.731, 10.818, 10.755], [12.882, 6.747, 4.246], [13.091, 2.316, 1.187], [12.219, 13.771, 11.84], [11.703, 3.367, 5.091], [14.497, 4.553, 10.964], [0.679, 10.99, 6.307], [7.503, 5.626, 0.03], [5.46, 8.808, 1.271], [1.58, 6.191, 7.792], [8.732, 5.095, 11.265], [9.605, 5.132, 2.76], [13.051, 10.624, 3.104], [12.17, 7.89, 0.719], [0.244, 11.227, 14.188]], "Te": [[4.202, 12.369, 13.604], [1.949, 13.981, 12.271], [2.427, 11.814, 9.541], [13.576, 13.887, 8.006], [8.738, 7.589, 8.298], [11.159, 2.665, 9.865], [11.144, 13.285, 0.959], [7.968, 1.272, 3.658], [13.94, 10.849, 10.925], [6.504, 2.944, 2.006], [2.292, 0.248, 5.885], [4.669, 11.717, 6.08], [4.073, 0.786, 3.942], [7.099, 8.812, 12.165], [6.894, 5.514, 8.29], [1.272, 7.607, 1.391], [12.321, 5.907, 7.928], [7.337, 11.296, 6.606], [2.114, 0.655, 1.515], [0.368, 2.236, 7.948], [8.533, 3.671, 7.027], [5.555, 0.927, 0.284], [9.735, 2.104, 13.917], [6.446, 12.53, 9.781], [0.422, 5.072, 0.727], [3.43, 1.081, 10.731], [7.093, 12.239, 2.452], [6.422, 5.749, 4.029], [4.038, 4.438, 0.811], [0.257, 8.571, 9.75], [11.441, 10.089, 7.182], [0.369, 1.116, 13.865], [2.937, 4.291, 12.989], [10.147, 13.532, 5.057]]}}, "structure_as_vasp_had_left_it": {"cubic_cell_side_angstrom": 14.633, "positions_angstrom": {"Sb": [[13.866, 4.716, 5.85], [3.838, 5.744, 6.41], [10.465, 5.693, 5.273], [3.749, 6.712, 2.911], [9.641, 6.594, 13.142], [9.747, 11.27, 2.581], [7.155, 8.424, 6.137], [2.618, 9.99, 14.579], [4.3, 13.807, 8.106], [13.617, 8.374, 7.184], [11.557, 12.34, 9.664], [7.318, 3.425, 12.639], [8.178, 14.499, 0.668], [13.772, 2.061, 10.59], [8.077, 7.306, 2.368], [11.342, 0.579, 3.056], [9.892, 0.52, 11.442], [11.541, 10.032, 12.457], [0.224, 2.141, 3.064], [6.042, 14.382, 11.822], [2.984, 9.708, 7.789], [5.457, 7.044, 13.71], [11.049, 0.736, 7.336], [13.4, 6.743, 13.248], [6.861, 10.702, 14.518], [1.921, 4.201, 9.384], [12.797, 12.006, 5.515], [6.079, 2.401, 5.78], [1.038, 9.561, 4.18], [4.592, 10.296, 11.096], [14.573, 12.421, 1.828], [12.267, 5.44, 1.739]], "Se": [[2.899, 8.506, 12.442], [5.052, 5.011, 11.534], [2.176, 11.54, 2.897], [7.35, 1.739, 10.522], [13.648, 0.078, 4.221], [4.987, 8.622, 9.011], [8.148, 13.05, 13.051], [11.633, 7.705, 11.312], [3.509, 8.583, 4.827], [9.168, 8.673, 4.468], [11.687, 4.783, 13.595], [2.595, 4.788, 4.332], [4.316, 3.446, 7.655], [6.575, 0.297, 7.137], [9.28, 9.745, 0.387], [9.511, 13.766, 8.726], [9.711, 10.776, 10.797], [12.902, 6.716, 4.263], [13.048, 2.331, 1.254], [12.197, 13.741, 11.829], [11.739, 3.327, 5.155], [14.41, 4.583, 10.936], [0.659, 11.08, 6.314], [7.574, 5.602, 0.024], [5.484, 8.768, 1.242], [1.562, 6.218, 7.759], [8.799, 5.084, 11.235], [9.637, 5.106, 2.765], [13.012, 10.636, 3.102], [12.226, 7.895, 0.689], [0.266, 11.186, 14.16]], "Te": [[4.238, 12.315, 13.589], [1.93, 14.081, 12.26], [2.417, 11.833, 9.598], [13.442, 13.909, 7.988], [8.717, 7.547, 8.316], [11.115, 2.645, 9.796], [11.099, 13.278, 0.947], [7.972, 1.337, 3.598], [13.932, 10.879, 10.914], [6.372, 3.009, 2.028], [2.32, 0.343, 5.83], [4.581, 11.679, 6.086], [4.053, 0.736, 3.804], [7.143, 8.817, 12.105], [6.858, 5.465, 8.303], [1.245, 7.613, 1.466], [12.329, 5.911, 7.943], [7.259, 11.248, 6.59], [2.102, 0.663, 1.468], [0.422, 2.228, 7.971], [8.505, 3.622, 7.021], [5.542, 1.011, 0.185], [9.776, 2.092, 13.904], [6.414, 12.469, 9.744], [0.463, 5.06, 0.758], [3.474, 1.139, 10.715], [7.054, 12.23, 2.418], [6.434, 5.726, 4.062], [4.026, 4.55, 0.725], [0.27, 8.587, 9.733], [11.379, 10.079, 7.246], [0.336, 1.246, 13.772], [3.055, 4.159, 12.84], [10.065, 13.48, 5.025]]}}, "notes_on_the_results": {"why_null": "Values of hse06_gap_between_levels_at_gamma_ev that aren't known to be sound are left out. Values of youngs_modulus_gpa, bulk_modulus_gpa and shear_modulus_gpa that aren't known to be sound are left out."}, "run_times": ["melt and quench on a learned NEP in LAMMPS, and an anneal on PET-MAD-S 1.6, 6 runs (97 to 103 atoms): 778 to 1,033 s each on 4 vCPUs (AMD EPYC).", "r²SCAN+rVV10 relaxation in our DFT code, 6 runs (97 to 103 atoms): 106 to 757 s each on 8 vCPUs (AMD EPYC, Intel Xeon).", "r²SCAN optical spectrum and HSE06 levels in our DFT code, 6 runs (97 to 103 atoms): 128 to 286 s each on 16 vCPUs (AMD EPYC, Intel Xeon)."]}